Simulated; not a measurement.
{"formula": "BaZnGa", "space_group": "C2/m", "property": "orbital make-up of the electronic states", "method": {"name": "r²SCAN, with Löwdin's projections of the states", "program": "our DFT code", "known_error": "In our tests on 61 crystals, our DFT code and VASP agreed within 0.05 eV on a centre and 1 point on a share nine times in ten, but another choice of orbitals often changes a share by 10 to 60% of itself, and typically moves a centre by 0.1 eV, or by 0.3 for an early metal's d and 0.7 for a metal's p."}, "notes": ["Our DFT code projects the states on free atoms' orbitals, made orthogonal by Löwdin's method, and our own script averages over energy, so counts and shares are approximate.", "A shell's centre is the mean energy of the middle 80% of its filled states, over all its element's atoms, and its marks are the means around their 10% and 90% points. Its count includes its share of the bonds, so a formally empty shell has one too.", "In our tests against measurement (in arXiv:1505.05245 and arXiv:2007.11150), r²SCAN put the d states of Zn and Cd 1.6 to 3.2 eV too high.", "Energies are from the Fermi level, and states are counted down to −17 eV. A shell may have gaps between its marks, so its centre is a mean and needn't be a level. Weight in a distant band can pull a mark far out, and the centre too.", "Densities of states are of both spins, and are converged to about 5%, except beside narrow peaks and in dips. Those at the Fermi level are averaged over about 0.1 eV, so beside a steep edge they take in its tail.", "The rest of the states lies in shells that aren't named, such as most elements' outer s, or in no orbital, as between the atoms. Most metals' empty p shells aren't projected on, so their neighbours' counts and shares take in part of that weight.", "The empty d shell of Ba is projected on for the shares, and not for the counts.", "The d shell of Ba is wide enough to take in part of the neighbours' states, so its weight at the Fermi level can be too high.", "These states are calculated without spin–orbit coupling, which would split Ba 5p."], "structure": {"cell": {"a": 11.754, "b": 4.428, "c": 7.94, "beta": 127.93}, "sites": [["Ba", "4i", 0.064, 0, 0.3354], ["Zn", "4i", 0.2804, 0, 0.1599], ["Ga", "4i", 0.3563, 0, 0.9156]], "relaxed_in": "r²SCAN", "starting_structure": "a calculated one from the Alexandria database"}, "values": {"filled_shells": {"Ba 5p": {"electrons_per_atom": 6.0, "centre_eV": -14.01, "lower_mark_eV": -14.4, "upper_mark_eV": -13.7}, "Zn 3d": {"electrons_per_atom": 10.0, "centre_eV": -7.23, "lower_mark_eV": -7.5, "upper_mark_eV": -7.0}, "Ga 4s": {"electrons_per_atom": 1.6, "centre_eV": -6.0, "lower_mark_eV": -8.1, "upper_mark_eV": -2.0}, "Ga 4p": {"electrons_per_atom": 3.2, "centre_eV": -1.97, "lower_mark_eV": -6.5, "upper_mark_eV": -0.4}}, "states_at_the_fermi_level_per_eV_per_atom": 0.53, "mean_states_per_eV_per_atom_in_ranges_from_the_fermi_level": {"−1.5 to 0 eV": 0.59, "−0.3 to 0 eV": 0.5, "0 to 0.3 eV": 0.55, "0 to 1.5 eV": 0.46}, "shares_at_the_fermi_level_percent": {"Ba 5d": 48, "Ga 4p": 32, "Ga 4s": 2, "Zn 3d": 1, "the rest": 18}, "states_at_the_fermi_level_per_eV_per_atom_of_its_element": {"Ba 5d": 0.75, "Zn 3d": 0.011, "Ga 4s": 0.036, "Ga 4p": 0.51}}, "ground_state": {"method": "r²SCAN", "program": "our DFT code", "energy_above_hull_meV_per_atom": 31, "magnetic_order": "none"}, "notes_on_the_results": {"notes": ["Within 1.5 eV of the Fermi level the density of states, per eV and atom and averaged over about 0.1 eV, is highest (0.82) at −0.90 eV. It stays above half of that from −1.13 to +1.08 eV. Within 1.5 eV of the Fermi level it is lowest (0.27) at +1.40 eV."]}, "run_times": {"this_property": ["Our DFT code, r²SCAN single point with density of states, 2 runs (6 atoms, 9×9×9 k-mesh, 17×17×17 k-mesh for the density of states): 46 to 48 s each on 16 vCPUs (AMD EPYC).", "Of these, the runs added for the analysis of the shells (methods run: r²SCAN) used 13 vCPU-minutes.", "Of these, the runs added for the analysis of the Fermi level (methods run: r²SCAN) used 12 vCPU-minutes.", "A calculation may also rest on runs that weren't added for it."]}}